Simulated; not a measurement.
{"formula": "CuCrHfS4", "space_group": "P2/m", "property": "relaxed structure and formation energy", "method": {"name": "r²SCAN", "program": "dft", "known_error": "On compounds other than oxides and halides in our tests, it missed measured formation enthalpies by 0.06 eV per atom and volumes by 1.6% on average. Its competing phases and elements may have used any of our builds. Put on one zero, their energies agreed within 0.13 meV per atom in nine of ten, but about one magnetic run in fifty ended in another state."}, "notes": ["The values with spin–orbit coupling rest on a further run, with no atom moved and the spins started along c. All the others leave it out.", "The hull is built from a list of measured and predicted phases of these elements, in the same method. Most of those were relaxed by a learned potential and then loosely by DFT, which in a few left the potential's cell as it was.", "In our tests the cohesive energies of 22 transition metals missed by 0.4 eV per atom on average, and a compound carries its elements' errors in proportion.", "A label such as Cu1 counts that element's sites, in the structure's order.", "Its gap is called direct or indirect in the zone of the magnetic cell, which is twice as large as the crystal's primitive cell and folds its bands.", "r²SCAN can choose the wrong magnetic order, or give one to a crystal that really has none."], "caution": "Some of these results are doubtful; see the notes after them.", "values": {"formation_energy_eV_per_atom": -1.166, "energy_above_hull_meV_per_atom": 88, "cohesive_energy_eV_per_atom": 4.82, "band_gap_eV": 0.81, "gap_is_direct": false, "least_direct_gap_eV": 0.85, "density_g_per_cm3": 5.33, "volume_Å3_per_atom": 18.81, "magnetic_order": "antiferromagnetic", "kind_of_order_is_decided_in_this_method": true, "net_moment_μB_per_formula_unit": 0.0, "formation_energy_with_spin_orbit_eV_per_atom": -1.164, "band_gap_with_spin_orbit_eV": 0.81, "dimensions_of_bonding": 3, "is_polar": false, "nearest_neighbours_Å": {"Cu–S": 2.18, "Cr–S": 2.42, "Hf–S": 2.53}, "neighbours": {"Cu1": "6 S (2 at 2.35 and 4 at 2.59 Å) and 2 Cr at 2.98 Å [CuS₆ octahedron, uneven bonds, angles 86 to 94°]", "Cu2": "6 S (2 at 2.18 and 4 at 3.04 Å, the nearest two 180° apart) and 2 Hf at 3.21 Å", "Cr": "6 S at 2.42 to 2.48 Å and 1 Cu at 2.98 Å [CrS₆ octahedron, angles 85 to 96°]", "Hf": "6 S (3 at 2.53, 2 at 2.54 and 1 at 2.56 Å) and 1 Cu at 3.21 Å [HfS₆ octahedron, angles 87 to 94°]", "S1": "1 Cu at 2.35 Å, 1 Cr at 2.48 Å and 2 Hf at 2.54 Å", "S2": "1 Cr at 2.43 Å, 2 Hf at 2.53 Å and 2 Cu at 3.04 Å", "S3": "2 Cr at 2.46 Å, 1 Hf at 2.53 Å and 2 Cu at 2.59 Å", "S4": "1 Cu at 2.18 Å, 2 Cr at 2.42 Å and 1 Hf at 2.56 Å"}, "shortest_distances_of_other_pairs_Å": {"Cr–Hf": 3.53, "Cu–Cu": 3.6, "Cr–Cr": 3.6, "Hf–Hf": 3.6}, "lowest_mixture_of_other_formulas": [{"formula": "Cu2Cr3HfS8", "space_group": "Pmna", "share_of_atoms": 0.667, "formation_energy_eV_per_atom": -1.072, "structure_is_by_analogy": true}, {"formula": "HfS2", "space_group": "P-3m1", "share_of_atoms": 0.286, "formation_energy_eV_per_atom": -1.804, "structure_is_from": "the Materials Project"}, {"formula": "Cu", "share_of_atoms": 0.048}], "energy_above_that_mixture_meV_per_atom": 64}, "structure": {"cell": {"a": 6.089, "b": 3.598, "c": 12.14, "beta": 98.19}, "sites": [["Cu", "1a", 0, 0, 0], ["Cu", "1h", 0.5, 0.5, 0.5], ["Cr", "2m", 0.0529, 0, 0.2476], ["Hf", "2n", 0.5484, 0.5, 0.24], ["S", "2m", 0.3383, 0, 0.121], ["S", "2m", 0.2471, 0, 0.6399], ["S", "2n", 0.1287, 0.5, 0.8696], ["S", "2n", 0.2343, 0.5, 0.3591]], "relaxed_in": "r²SCAN", "before_relaxation": {"source": "a calculated one from the Materials Project", "space_group": "P2/m", "cell": {"a": 6.037, "b": 3.573, "c": 11.689, "beta": 90.66}, "sites": [["Cu", "1a", 0, 0, 0], ["Cu", "1h", 0.5, 0.5, 0.5], ["Cr", "2m", 0.013, 0, 0.257], ["Hf", "2n", 0.4867, 0.5, 0.2441], ["S", "2m", 0.3218, 0, 0.1188], ["S", "2m", 0.3248, 0, 0.6292], ["S", "2n", 0.1463, 0.5, 0.862], ["S", "2n", 0.1629, 0.5, 0.3752]]}}, "notes_on_the_results": {"notes": ["DFT reaches this structure both by itself and after a learned potential has taken the relaxation's first steps. No distortion of lower symmetry was looked for, except any that an order of spins or orbitals brings, so the crystal may be unstable against one.", "The crystal's relaxation moved far from the starting structure.", "Through its 6 S, Cu1 shares faces with 2 Cr, edges with 2 Cu, and corners with 4 Cr and 8 Hf. Through its 6 S, Cu2 shares faces with 2 Hf, edges with 2 Cu, and corners with 8 Cr and 4 Hf. Through its 6 S, Cr shares a face with 1 Cu, edges with 2 Cr and 4 Hf, and corners with 6 Cu. Through its 6 S, Hf shares a face with 1 Cu, edges with 4 Cr and 2 Hf, and corners with 6 Cu.", "The formation energy is relative to fcc Cu, antiferromagnetic bcc Cr, hcp Hf and orthorhombic S₈.", "The crystal lies 88 meV per atom above another structure of this formula, one from the Materials Project in space group Imma. That structure has a formation energy of −1.254 eV per atom and 18.6 Å³ per atom, and is listed with 14 atoms in its primitive cell. On its own mesh of k-points, that structure's gap is 0.5 eV in r²SCAN (a full calculation may find another magnetic order, and a gap that differs by about 1 eV).", "Without a U, the gap in r²SCAN of a compound with moments on an open d shell can be several times too narrow."]}, "run_times": {"relaxation_and_ground_state": ["The learned potential PET-OMat, first guess at the structure, which DFT may not use (14 atoms): 8 s on 4 vCPUs (AMD EPYC).", "r²SCAN single point, 8 runs (14 atoms): from 13 s (70 k-points, light settings) to 29 s (70 k-points, spin-polarised, light settings) on 4 vCPUs (Intel Xeon), summing to 2.9 min.", "r²SCAN single point, 25 runs (spin-polarised): from 11 s (28 atoms, 36 k-points, light settings) to 43 s (28 atoms, 84 k-points) on 16 vCPUs, summing to 9.1 min.", "r²SCAN relaxation, 5 runs (spin-polarised): from 8 s (14 atoms, 40 k-points, 2 steps) to 82 s (28 atoms, 48 k-points, 9 steps) on 16 vCPUs (Intel Xeon), summing to 4.0 min.", "r²SCAN single point with band energies, 3 runs (28 atoms, spin-polarised): from 28 s (24 k-points, bands at 12 k-points) to 2.2 min (84 k-points, bands at 109 k-points) on 16 vCPUs (Intel Xeon), summing to 3.8 min.", "r²SCAN+SOC single point with band energies (28 atoms, 24 k-points, bands at 12 k-points): 58 s on 16 vCPUs (Intel Xeon).", "Together these used 5.0 vCPU-hours."]}}